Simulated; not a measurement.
{"material": "amorphous SiO₂/largely crystalline HfO₂ with an oxide layer of 75% Lu and 25% Al", "family": "dipole layers between amorphous silica and largely crystalline hafnia", "design": {"dopant": "Al", "codopant": "Lu", "share": 75}, "added_cations_1e14_per_cm2": {"Al": 1.81, "Lu": 5.44}, "method": "Learned potentials made this structure. NEP89 quenched the two films, and PET-MAD relaxed them, and then, with every mass set to 25 u, melted the middle of the stack at 5000 K, held it at 3200 K for 4.5 ps, cooled it to 1400 K in 9 ps and then to 100 K, and relaxed it. r²SCAN at 500 eV (PAW, Γ point, dipole correction) then relaxed it for up to 12 steps, towards 0.12 eV/Å. Atoms tagged 0 stayed where the potentials put them, and those tagged 2 moved as one body. The undoped stacks' and crystalline oxides' values were calculated beforehand in the DFT code, with the same PAW files. A threshold shift is the vacuum step of a blank, which is the same stack with a layer of HfO₂, less this stack's.", "check_against_measurements": "This method missed its check: for six elements, differences between mean shifts were 0.32 V off, where 0.25 was allowed and predicting no change gives 0.44. That supports a large change's direction, and not its size. The other quantities are unchecked. Measured with Al alone, in other stacks: +40 mV for each 10¹⁴/cm² (Suarez-Segovia et al., IEEE Electron Device Letters), and +0.12 V for 0.56 nm of its oxide (Zheng et al., IEEE Transactions on Electron Devices, 2022). No measured shift was compared for Lu.", "limits": "There is no silicon channel, gate metal or fixed charge, and the layer was put at the interface by hand. The potentials have no explicit long-range electrostatics. PET-MAD's energies favour large dipoles more than r²SCAN's do, so it probably exaggerates differences between layers. The slab's free faces can set its gap. The melt's height is fixed by an assumed volume for each oxide, which the added thickness mostly repeats.", "note": "This is one small glass. Its step scatters from glass to glass by 0.6 to 1.2 V, depending on the layer, so only the mean of many is a prediction. A state's shares are as the DFT code divides it among the atoms, and another division would give other shares.", "zero_of_the_shifts": "The blank only adds HfO₂ to HfO₂, which should shift nothing, yet its vacuum step lies 0.26 ± 0.05 V from that of the stack with no layer, for an unknown cause. So the zero of these shifts is unsure by about that much, and those from the blank were mostly more negative than the measured ones. This layer's mean shift is negative from the blank and positive from the stack with no layer, so the calculation doesn't show which way it moves a threshold.", "threshold_shift_of_all_cells_V": {"mean": -0.116, "standard_error": 0.075, "cells": 128, "mean_from_the_stack_with_no_layer": 0.149}, "r2SCAN": {"vacuum_step_hafnia_less_silica_eV": -2.099, "slab_gap_eV": 3.985, "highest_filled_state_shares": {"O": 0.9, "Si": 0.01, "Hf": 0.02, "Lu": 0.07, "Al": 0.0}, "lowest_empty_state_shares": {"O": 0.46, "Si": 0.0, "Hf": 0.54, "Lu": 0.0, "Al": 0.0}, "threshold_shift_V": 0.322, "largest_force_left_eV_per_angstrom": 0.112, "dopants": {"Al": {"effective_coordination_number": 4.34, "oxygen_bond_angstrom": 1.804, "share_of_its_oxygens_on_Si": 0.44, "share_of_its_oxygens_on_Hf": 0.56}, "Lu": {"effective_coordination_number": 5.55, "oxygen_bond_angstrom": 2.21, "share_of_its_oxygens_on_Si": 0.45, "share_of_its_oxygens_on_Hf": 0.69}}, "Si_O_Si_bridges": 37, "oxygens_on_one_Si": 22, "O_O_bonds": 0}, "structure_from_the_learned_potentials": {"cell_angstrom": [10.5, 10.5, 29.0], "elements": "O O Si O Si Si Si O O O O Si O O O O O O O Si O Si O Si O Si Si O O Si O Si O O O O O Si O O Si O Si Si O O Si O O O O Si Si O O O Si O Si O O O O O O O O Si O Si Si O O O O O Hf O O Hf Hf Hf O O Hf O O O O O Hf O O Hf Hf Hf Hf O O O O O Hf O Hf O O O Hf O O O O O O O Hf Hf Hf Hf Hf O Hf Hf O O O O O O Hf O O Hf O O O Hf O O Hf O O O O Lu Lu O Lu O O O O O Lu O Lu Lu O O O Al O Al", "tags": "10101110010010010110101010010010010000111011101000000100111001110110001011212111111121122221121212111121122121122222111111212111111121111221111111111111111111111111", "positions_angstrom": [[3.318, 1.491, 9.916], [4.858, 1.587, 7.499], [3.782, 7.264, 9.98], [4.294, 5.002, 6.578], [6.61, 6.088, 9.874], [9.494, 1.477, 10.859], [8.486, 3.784, 15.524], [9.667, 4.363, 5.982], [8.791, 8.791, 8.125], [9.012, 8.242, 12.075], [9.619, 6.216, 7.645], [8.195, 3.984, 6.603], [3.536, 8.666, 10.93], [8.882, 0.385, 5.031], [7.023, 5.058, 6.247], [6.912, 4.59, 10.37], [2.601, 3.229, 5.766], [9.159, 3.042, 10.501], [6.106, 3.564, 13.484], [2.325, 1.642, 5.867], [4.392, 9.174, 13.272], [7.65, 1.052, 5.876], [0.356, 8.533, 16.004], [9.894, 7.629, 8.382], [6.723, 9.982, 10.174], [5.708, 5.776, 6.834], [1.197, 8.036, 6.106], [7.421, 5.064, 15.63], [0.794, 8.129, 7.703], [0.125, 5.529, 6.552], [7.31, 6.468, 12.861], [8.999, 10.402, 8.131], [2.305, 1.253, 7.47], [4.019, 4.315, 14.771], [0.942, 1.291, 5.124], [7.701, 0.554, 7.428], [5.988, 5.991, 8.422], [3.509, 1.893, 8.377], [4.676, 1.636, 14.68], [7.975, 6.878, 10.139], [2.982, 9.229, 12.459], [0.524, 9.231, 5.253], [6.85, 0.875, 10.953], [9.26, 8.484, 15.851], [9.851, 5.74, 11.919], [8.339, 3.732, 8.199], [9.346, 6.982, 11.075], [3.242, 3.494, 8.386], [4.696, 9.592, 6.943], [5.389, 7.23, 6.173], [7.774, 2.646, 5.824], [4.857, 0.524, 6.241], [4.173, 8.086, 6.85], [6.794, 2.121, 9.908], [3.883, 7.493, 8.344], [3.593, 0.827, 5.258], [7.788, 3.391, 9.706], [2.604, 0.269, 12.469], [8.087, 7.798, 13.326], [1.544, 5.079, 7.212], [6.196, 0.616, 5.343], [2.919, 6.08, 10.557], [5.398, 7.021, 10.515], [10.364, 7.463, 9.925], [0.556, 6.672, 5.485], [9.281, 0.536, 9.562], [7.707, 2.572, 19.537], [10.387, 0.167, 5.611], [2.803, 8.039, 5.99], [2.924, 4.26, 6.981], [4.618, 3.045, 13.888], [10.269, 0.291, 7.221], [5.139, 2.713, 20.696], [8.582, 0.858, 21.186], [6.202, 4.427, 22.146], [4.981, 2.986, 17.113], [1.927, 6.173, 23.122], [5.133, 6.154, 20.715], [3.153, 9.638, 17.385], [1.74, 6.309, 19.224], [3.998, 7.803, 17.415], [2.29, 1.962, 11.567], [1.298, 5.722, 14.055], [8.588, 7.919, 21.19], [9.612, 0.925, 22.9], [8.565, 7.802, 17.223], [5.668, 9.906, 15.707], [6.2, 0.926, 22.153], [8.398, 2.674, 23.247], [3.256, 7.925, 23.084], [7.09, 6.179, 21.527], [3.576, 7.883, 15.408], [8.264, 1.032, 11.864], [1.927, 9.67, 23.126], [4.221, 7.927, 21.275], [7.09, 2.676, 21.528], [1.832, 2.484, 19.165], [8.396, 6.169, 23.243], [8.351, 9.794, 15.672], [10.275, 5.862, 18.934], [9.09, 3.716, 17.044], [1.884, 8.298, 13.178], [9.614, 4.425, 22.887], [3.298, 7.766, 19.35], [6.027, 5.522, 14.023], [3.252, 0.923, 23.073], [0.175, 2.667, 22.184], [5.949, 8.17, 17.936], [7.09, 9.677, 21.531], [8.568, 4.477, 21.127], [2.617, 6.171, 21.222], [8.396, 9.671, 23.253], [0.174, 6.172, 22.187], [0.174, 9.671, 22.196], [6.2, 7.927, 22.154], [0.887, 4.42, 23.96], [4.139, 4.422, 21.229], [4.205, 0.932, 21.225], [7.064, 9.811, 17.355], [8.868, 4.407, 19.017], [6.85, 2.537, 17.528], [2.77, 9.65, 21.288], [9.612, 7.925, 22.896], [6.727, 6.275, 17.286], [3.254, 4.427, 23.072], [7.728, 6.366, 19.413], [8.116, 9.595, 19.338], [5.21, 9.666, 20.653], [0.638, 8.13, 19.482], [6.959, 4.474, 18.179], [1.687, 7.445, 14.956], [6.085, 7.121, 15.42], [0.887, 0.925, 23.969], [9.256, 1.131, 19.269], [0.659, 0.664, 19.109], [2.339, 2.5, 17.257], [3.298, 1.044, 19.384], [1.926, 2.672, 23.12], [0.886, 7.919, 23.968], [4.816, 5.883, 17.47], [9.201, 7.786, 19.243], [2.225, 6.483, 17.235], [2.705, 4.447, 19.207], [2.637, 2.716, 21.228], [10.323, 2.985, 19.351], [4.04, 1.03, 16.8], [3.429, 4.366, 16.883], [8.354, 0.976, 17.571], [6.685, 0.763, 14.168], [0.452, 1.291, 11.377], [9.029, 7.486, 14.598], [9.47, 3.959, 14.284], [3.749, 3.105, 12.512], [4.542, 6.425, 13.153], [2.915, 5.217, 12.507], [5.859, 0.758, 17.963], [5.784, 8.89, 11.62], [2.117, 9.697, 19.213], [5.814, 0.713, 12.194], [7.517, 2.42, 15.499], [6.918, 8.939, 13.511], [0.063, 4.677, 13.118], [1.291, 3.713, 12.285], [5.186, 8.477, 14.684]]}, "structure_after_r2SCAN": {"cell_angstrom": [10.5, 10.5, 29.0], "elements": "O O Si O Si Si Si O O O O Si O O O O O O O Si O Si O Si O Si Si O O Si O Si O O O O O Si O O Si O Si Si O O Si O O O O Si Si O O O Si O Si O O O O O O O O Si O Si Si O O O O O Hf O O Hf Hf Hf O O Hf O O O O O Hf O O Hf Hf Hf Hf O O O O O Hf O Hf O O O Hf O O O O O O O Hf Hf Hf Hf Hf O Hf Hf O O O O O O Hf O O Hf O O O Hf O O Hf O O O O Lu Lu O Lu O O O O O Lu O Lu Lu O O O Al O Al", "tags": "10101110010010010110101010010010010000111011101000000100111001110110001011212111111121122221121212111121122121122222111111212111111121111221111111111111111111111111", "positions_angstrom": [[3.313, 1.467, 9.916], [4.858, 1.587, 7.499], [3.818, 7.228, 9.953], [4.294, 5.002, 6.578], [6.62, 6.004, 9.87], [9.503, 1.394, 10.897], [8.708, 3.593, 15.446], [9.667, 4.363, 5.982], [8.791, 8.791, 8.125], [9.027, 8.132, 12.076], [9.619, 6.216, 7.645], [8.195, 3.984, 6.603], [3.648, 8.596, 10.922], [8.882, 0.385, 5.031], [7.023, 5.058, 6.247], [6.916, 4.507, 10.36], [2.601, 3.229, 5.766], [9.169, 2.957, 10.513], [6.18, 3.295, 13.463], [2.325, 1.642, 5.867], [4.58, 8.972, 13.244], [7.65, 1.052, 5.876], [0.651, 8.084, 15.891], [9.894, 7.629, 8.382], [6.784, 9.897, 10.106], [5.708, 5.776, 6.834], [1.197, 8.036, 6.106], [7.594, 4.826, 15.562], [0.794, 8.129, 7.703], [0.125, 5.529, 6.552], [7.25, 6.392, 12.816], [8.999, 10.402, 8.131], [2.305, 1.253, 7.47], [4.272, 4.108, 14.92], [0.942, 1.291, 5.124], [7.701, 0.554, 7.428], [5.988, 5.991, 8.422], [3.509, 1.893, 8.377], [4.779, 1.438, 14.706], [7.977, 6.812, 10.135], [3.145, 9.074, 12.478], [0.524, 9.231, 5.253], [6.838, 0.792, 10.883], [9.55, 8.083, 15.804], [9.869, 5.641, 11.865], [8.339, 3.732, 8.199], [9.367, 6.901, 11.047], [3.242, 3.494, 8.386], [4.696, 9.592, 6.943], [5.389, 7.23, 6.173], [7.774, 2.646, 5.824], [4.857, 0.524, 6.241], [4.173, 8.086, 6.85], [6.806, 2.055, 9.865], [3.883, 7.493, 8.344], [3.593, 0.827, 5.258], [7.813, 3.322, 9.694], [2.679, 0.087, 12.501], [8.153, 7.627, 13.343], [1.544, 5.079, 7.212], [6.196, 0.616, 5.343], [2.903, 6.042, 10.422], [5.4, 6.895, 10.538], [10.367, 7.44, 9.917], [0.556, 6.672, 5.485], [9.307, 0.497, 9.573], [8.101, 2.32, 19.511], [10.387, 0.167, 5.611], [2.803, 8.039, 5.99], [2.924, 4.26, 6.981], [4.675, 2.856, 13.937], [10.269, 0.291, 7.221], [5.556, 2.461, 20.679], [8.996, 0.598, 21.153], [6.623, 4.172, 22.116], [5.329, 2.741, 17.177], [2.348, 5.918, 23.092], [5.549, 5.894, 20.698], [3.509, 9.379, 17.408], [2.136, 6.069, 19.207], [4.371, 7.557, 17.348], [2.288, 1.78, 11.593], [1.457, 5.478, 13.894], [9.017, 7.686, 21.156], [10.034, 0.669, 22.87], [8.932, 7.378, 17.189], [5.964, 9.802, 15.719], [6.622, 0.671, 22.123], [8.82, 2.419, 23.217], [3.678, 7.67, 23.054], [7.511, 5.924, 21.497], [3.863, 7.755, 15.384], [8.223, 0.966, 11.857], [2.349, 9.415, 23.096], [4.641, 7.668, 21.243], [7.512, 2.42, 21.498], [2.19, 2.216, 19.195], [8.818, 5.913, 23.213], [8.732, 9.449, 15.724], [10.671, 5.602, 18.95], [9.395, 3.564, 16.934], [2.102, 8.064, 13.169], [10.035, 4.17, 22.857], [3.705, 7.504, 19.32], [6.073, 5.309, 14.022], [3.674, 0.667, 23.043], [0.597, 2.411, 22.154], [6.328, 7.941, 17.873], [7.512, 9.421, 21.501], [8.992, 4.209, 21.097], [3.036, 5.926, 21.203], [8.817, 9.415, 23.223], [0.596, 5.917, 22.157], [0.596, 9.415, 22.165], [6.621, 7.671, 22.124], [1.309, 4.164, 23.93], [4.552, 4.168, 21.202], [4.629, 0.676, 21.195], [7.424, 9.595, 17.314], [9.26, 4.164, 18.965], [7.201, 2.309, 17.525], [3.204, 9.393, 21.274], [10.034, 7.67, 22.866], [7.065, 6.016, 17.255], [3.676, 4.171, 23.042], [8.113, 6.114, 19.427], [8.53, 9.34, 19.254], [5.637, 9.408, 20.625], [1.026, 7.874, 19.451], [7.332, 4.243, 18.186], [2.046, 7.099, 14.889], [6.254, 6.928, 15.386], [1.308, 0.67, 23.939], [9.626, 0.867, 19.21], [1.039, 0.406, 19.178], [2.67, 2.234, 17.302], [3.704, 0.792, 19.36], [2.347, 2.416, 23.09], [1.307, 7.664, 23.937], [5.17, 5.638, 17.509], [9.591, 7.511, 19.199], [2.597, 6.202, 17.211], [3.075, 4.19, 19.238], [3.057, 2.451, 21.214], [10.682, 2.729, 19.259], [4.383, 0.782, 16.888], [3.758, 4.105, 16.992], [8.735, 0.773, 17.503], [6.777, 0.767, 14.038], [0.423, 1.124, 11.493], [9.133, 7.165, 14.535], [9.627, 3.759, 14.16], [3.692, 2.921, 12.645], [4.52, 6.06, 13.154], [2.933, 5.041, 12.263], [6.256, 0.532, 18.002], [5.975, 8.74, 11.586], [2.505, 9.435, 19.229], [5.799, 0.579, 12.107], [7.766, 2.212, 15.459], [7.057, 8.84, 13.568], [0.147, 4.539, 12.981], [1.298, 3.578, 12.036], [5.464, 8.405, 14.684]]}, "run_times": ["melt and quench of 2 cells with the learned potential PET-MAD, 64 runs (164 atoms): 2,341 to 5,345 s each on 4 vCPUs (AMD EPYC, Intel Xeon).", "r²SCAN relaxation, 128 runs (164 atoms): 129 to 1,800 s each on 16 vCPUs (AMD EPYC, Intel Xeon).", "HSE06 single point, 4 runs (164 atoms): 453 to 1,175 s each on 16 vCPUs (AMD EPYC, Intel Xeon)."]}